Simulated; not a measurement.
{"series": "A free film of a compound in the phase tetragonal (P4₂/nmc) with (001) faces, 6 layers of cations thick, at its crystal's own lattice, with 1 × (NH3 taken up) on each face of the cell", "what_changes": "the compound", "about": "These values are gathered from the members' own records, and the series may have further members that aren't given here. A pair of members is compared in the methods that have both. The methods disagree on it if two put it in opposite orders, each by more than any stated margin, and it's otherwise too close to tell if one is within that margin. Signs are counted likewise. A percentage is null where the mean size is within the margin. Agreement between methods doesn't show that they're right.", "quantities": [{"quantity": "the film's energy over the compound's usual crystal, against free NH3 at 0 K, in meV per cation", "methods_and_checks": ["Single points, in VASP unless another code is named, on r²SCAN+rVV10 structures that the learned potential PET-MAD searched, at 0 K with static nuclei. One-shot HSE06 is HSE06's energy and levels on r²SCAN+rVV10's orbitals, without self-consistency. r²SCAN+rVV10's adsorption energies of water, with no vibrations, against 10 heats measured on oxides' powders: 39% off on average (our mark is 25%), and 10 are too large in size; the changes between them are 59% off (mark 50%), and 26 of 33 go the right way. This missed our marks. r²SCAN+rVV10's adsorption energies of water and ammonia, with no vibrations, against 6 from thermal desorption off single faces of TiO2 and MgO: 24% off on average (our mark is 25%), and 5 are too large in size; the changes between them are 40% off (mark 50%), and 6 of 6 go the right way. This met our marks. r²SCAN+rVV10's surface energies with water, against 7 measured on powders: 62% off on average (our mark is 25%), and 0 are too large in size; the changes between them are 92% off (mark 50%), and 13 of 17 go the right way. This missed our marks. A search with twice the effort, from another seed, found a lower form, by over 0.02 J/m², in 3 of 34 films with an ending or moved ions that keep their phase. The largest gain was 0.09 J/m², or 8% of their mean surface energy. The records give the forms so found, but a film with no such start may have missed as much."], "members": [{"member": "HfO2", "note": "It has left its phase, as it was cut, and its middle fits the monoclinic (P2₁/c) crystal. The first empty level of the film lies so near the vacuum's that it may be a state of the vacuum. The bare film that its change counts from is only metastable, 0.19 J/m² over one that has left the phase, in r²SCAN+rVV10.", "r²SCAN+rVV10": 297.3, "r²SCAN": 260.2, "PBEsol": 235.2, "LDA": 227.8, "one-shot HSE06": 244.3, "HSE06": 242.0}, {"member": "ZrO2", "note": "It has left its phase, as it was cut. The bare film that its change counts from is only metastable, 0.03 J/m² over one that has left the phase, in r²SCAN+rVV10.", "r²SCAN+rVV10": 271.8, "r²SCAN": 237.6, "PBEsol": 214.4, "LDA": 212.2, "one-shot HSE06": 225.4, "HSE06": 225.1}, {"member": "Hf0.5Zr0.5O2", "note": "It has left its phase, as it was cut. The bare film that its change counts from is only metastable, 0.13 J/m² over one that has left the phase, in r²SCAN+rVV10.", "r²SCAN+rVV10": 281.9, "r²SCAN": 246.1, "PBEsol": 224.0, "LDA": 220.4, "one-shot HSE06": 232.2, "HSE06": 231.1}], "agreement": {"margin": 3.0, "all methods": {"on_each_member's_sign": {"agree": 3, "disagree": 0}, "on_each_pair's_order": {"agree": 3, "disagree": 0}}, "r²SCAN against r²SCAN+rVV10": {"on_each_member's_sign": {"agree": 3, "disagree": 0}, "on_each_pair's_order": {"agree": 3, "disagree": 0}, "mean_difference": -35.7, "mean_absolute_difference_as_percent_of_the_mean_size": 12.6, "mean_absolute_difference_in_changes_between_members_as_percent_of_their_mean_size": 11.4}, "PBEsol against r²SCAN+rVV10": {"on_each_member's_sign": {"agree": 3, "disagree": 0}, "on_each_pair's_order": {"agree": 3, "disagree": 0}, "mean_difference": -59.1, "mean_absolute_difference_as_percent_of_the_mean_size": 20.8, "mean_absolute_difference_in_changes_between_members_as_percent_of_their_mean_size": 18.4}, "LDA against r²SCAN+rVV10": {"on_each_member's_sign": {"agree": 3, "disagree": 0}, "on_each_pair's_order": {"agree": 3, "disagree": 0}, "mean_difference": -63.5, "mean_absolute_difference_as_percent_of_the_mean_size": 22.4, "mean_absolute_difference_in_changes_between_members_as_percent_of_their_mean_size": 38.8}, "one-shot HSE06 against r²SCAN+rVV10": {"on_each_member's_sign": {"agree": 3, "disagree": 0}, "on_each_pair's_order": {"agree": 3, "disagree": 0}, "mean_difference": -49.7, "mean_absolute_difference_as_percent_of_the_mean_size": 17.5, "mean_absolute_difference_in_changes_between_members_as_percent_of_their_mean_size": 25.9}, "HSE06 against r²SCAN+rVV10": {"on_each_member's_sign": {"agree": 3, "disagree": 0}, "on_each_pair's_order": {"agree": 3, "disagree": 0}, "mean_difference": -50.9, "mean_absolute_difference_as_percent_of_the_mean_size": 18.0, "mean_absolute_difference_in_changes_between_members_as_percent_of_their_mean_size": 33.7}}}, {"quantity": "the film's gap, in eV", "methods_and_checks": ["Single points, in VASP unless another code is named, on r²SCAN+rVV10 structures that the learned potential PET-MAD searched, at 0 K with static nuclei. One-shot HSE06 is HSE06's energy and levels on r²SCAN+rVV10's orbitals, without self-consistency. The crystals' ionisation energies in HSE06, one-shot or self-consistent, against 9 from photoemission on oxides and GaN: 7% off on average (our mark is 10%), and 3 are too large in size; the changes between them are 71% off (mark 50%), and 24 of 27 go the right way. This missed our marks. A search with twice the effort, from another seed, found a lower form, by over 0.02 J/m², in 3 of 34 films with an ending or moved ions that keep their phase. The largest gain was 0.09 J/m², or 8% of their mean surface energy. The records give the forms so found, but a film with no such start may have missed as much. With hydrogen on the faces, the levels depend on which of several nearly tied arrangements is lowest. In 33 of our first 94 watered films with several forms, those within 0.1 eV of each other differed by over 0.5 eV in the vacuum's step, and by up to 1.9 eV, or 30% of an ionisation energy. One-shot gaps are wider than self-consistent ones by 10% in TiO2, 32% in CeO2, and within 5% of them in our other compounds that had both."], "members": [{"member": "HfO2", "note": "It has left its phase, as it was cut, and its middle fits the monoclinic (P2₁/c) crystal. The first empty level of the film lies so near the vacuum's that it may be a state of the vacuum. The bare film that its change counts from is only metastable, 0.19 J/m² over one that has left the phase, in r²SCAN+rVV10.", "r²SCAN+rVV10": 4.76, "one-shot HSE06": 5.49, "HSE06": 5.35}, {"member": "ZrO2", "note": "It has left its phase, as it was cut. The bare film that its change counts from is only metastable, 0.03 J/m² over one that has left the phase, in r²SCAN+rVV10.", "r²SCAN+rVV10": 4.52, "one-shot HSE06": 5.62, "HSE06": 5.45}, {"member": "Hf0.5Zr0.5O2", "note": "It has left its phase, as it was cut. The bare film that its change counts from is only metastable, 0.13 J/m² over one that has left the phase, in r²SCAN+rVV10.", "r²SCAN+rVV10": 4.57, "one-shot HSE06": 5.76, "HSE06": 5.4}], "agreement": {"margin": 0.05, "all methods": {"on_each_member's_sign": {"agree": 3, "disagree": 0}, "on_each_pair's_order": {"agree": 0, "disagree": 2, "too_close_to_tell": 1}}, "one-shot HSE06 against r²SCAN+rVV10": {"on_each_member's_sign": {"agree": 3, "disagree": 0}, "on_each_pair's_order": {"agree": 0, "disagree": 2, "too_close_to_tell": 1}, "mean_difference": 1.01, "mean_absolute_difference_as_percent_of_the_mean_size": 21.8, "mean_absolute_difference_in_changes_between_members_as_percent_of_their_mean_size": 191.7}, "HSE06 against r²SCAN+rVV10": {"on_each_member's_sign": {"agree": 3, "disagree": 0}, "on_each_pair's_order": {"agree": 0, "disagree": 1, "too_close_to_tell": 2}, "mean_difference": 0.783, "mean_absolute_difference_as_percent_of_the_mean_size": 17.0, "mean_absolute_difference_in_changes_between_members_as_percent_of_their_mean_size": 141.7}}}, {"quantity": "the energy of the change from the bare film, against free NH3 at 0 K, in eV for each (NH3 taken up)", "methods_and_checks": ["Single points, in VASP unless another code is named, on r²SCAN+rVV10 structures that the learned potential PET-MAD searched, at 0 K with static nuclei. One-shot HSE06 is HSE06's energy and levels on r²SCAN+rVV10's orbitals, without self-consistency. r²SCAN+rVV10's adsorption energies of water, with no vibrations, against 10 heats measured on oxides' powders: 39% off on average (our mark is 25%), and 10 are too large in size; the changes between them are 59% off (mark 50%), and 26 of 33 go the right way. This missed our marks. r²SCAN+rVV10's adsorption energies of water and ammonia, with no vibrations, against 6 from thermal desorption off single faces of TiO2 and MgO: 24% off on average (our mark is 25%), and 5 are too large in size; the changes between them are 40% off (mark 50%), and 6 of 6 go the right way. This met our marks. r²SCAN+rVV10's surface energies with water, against 7 measured on powders: 62% off on average (our mark is 25%), and 0 are too large in size; the changes between them are 92% off (mark 50%), and 13 of 17 go the right way. This missed our marks. A search with twice the effort, from another seed, found a lower form, by over 0.02 J/m², in 3 of 34 films with an ending or moved ions that keep their phase. The largest gain was 0.09 J/m², or 8% of their mean surface energy. The records give the forms so found, but a film with no such start may have missed as much."], "members": [{"member": "HfO2", "note": "It has left its phase, as it was cut, and its middle fits the monoclinic (P2₁/c) crystal. The first empty level of the film lies so near the vacuum's that it may be a state of the vacuum. The bare film that its change counts from is only metastable, 0.19 J/m² over one that has left the phase, in r²SCAN+rVV10.", "r²SCAN+rVV10": -1.799, "r²SCAN": -1.681, "PBEsol": -1.689, "LDA": -2.095, "one-shot HSE06": -1.582, "HSE06": -1.585}, {"member": "ZrO2", "note": "It has left its phase, as it was cut. The bare film that its change counts from is only metastable, 0.03 J/m² over one that has left the phase, in r²SCAN+rVV10.", "r²SCAN+rVV10": -1.394, "r²SCAN": -1.286, "PBEsol": -1.37, "LDA": -1.74, "one-shot HSE06": -1.275, "HSE06": -1.275}, {"member": "Hf0.5Zr0.5O2", "note": "It has left its phase, as it was cut. The bare film that its change counts from is only metastable, 0.13 J/m² over one that has left the phase, in r²SCAN+rVV10.", "r²SCAN+rVV10": -1.599, "r²SCAN": -1.488, "PBEsol": -1.527, "LDA": -1.911, "one-shot HSE06": -1.436, "HSE06": -1.437}], "agreement": {"margin": 0.03, "all methods": {"on_each_member's_sign": {"agree": 3, "disagree": 0}, "on_each_pair's_order": {"agree": 3, "disagree": 0}}, "r²SCAN against r²SCAN+rVV10": {"on_each_member's_sign": {"agree": 3, "disagree": 0}, "on_each_pair's_order": {"agree": 3, "disagree": 0}, "mean_difference": 0.112, "mean_absolute_difference_as_percent_of_the_mean_size": 7.0, "mean_absolute_difference_in_changes_between_members_as_percent_of_their_mean_size": 2.5}, "PBEsol against r²SCAN+rVV10": {"on_each_member's_sign": {"agree": 3, "disagree": 0}, "on_each_pair's_order": {"agree": 3, "disagree": 0}, "mean_difference": 0.0687, "mean_absolute_difference_as_percent_of_the_mean_size": 4.3, "mean_absolute_difference_in_changes_between_members_as_percent_of_their_mean_size": 21.2}, "LDA against r²SCAN+rVV10": {"on_each_member's_sign": {"agree": 3, "disagree": 0}, "on_each_pair's_order": {"agree": 3, "disagree": 0}, "mean_difference": -0.318, "mean_absolute_difference_as_percent_of_the_mean_size": 19.9, "mean_absolute_difference_in_changes_between_members_as_percent_of_their_mean_size": 12.3}, "one-shot HSE06 against r²SCAN+rVV10": {"on_each_member's_sign": {"agree": 3, "disagree": 0}, "on_each_pair's_order": {"agree": 3, "disagree": 0}, "mean_difference": 0.166, "mean_absolute_difference_as_percent_of_the_mean_size": 10.4, "mean_absolute_difference_in_changes_between_members_as_percent_of_their_mean_size": 24.2}, "HSE06 against r²SCAN+rVV10": {"on_each_member's_sign": {"agree": 3, "disagree": 0}, "on_each_pair's_order": {"agree": 3, "disagree": 0}, "mean_difference": 0.165, "mean_absolute_difference_as_percent_of_the_mean_size": 10.3, "mean_absolute_difference_in_changes_between_members_as_percent_of_their_mean_size": 23.5}}}]}